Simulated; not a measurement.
{"formula": "La2Rh3IrGa4", "space_group": "P-4m2", "property": "Bader charges", "method": {"name": "r²SCAN, with Bader's analysis of the density", "program": "our DFT code", "known_error": "In our tests on over 100 crystals, our DFT code's and VASP's mean charges of an element differed by 0.01 e in the median, and by about 0.3 e at most, in perchlorates, where our DFT code's match a calculation with all the electrons."}, "notes": ["Sites are numbered by element in the order of the structure's list, and are given only where an element's atoms differ by 0.05 e or more.", "A Bader charge is not an oxidation state: in a salt it's usually smaller, and in an alloy it also counts how the atoms share the space.", "Our own script averages the atoms' charges, and gives any maximum of the density on a bond between two like atoms of a non-metal or metalloid to those atoms.", "Electrons between the atoms, as in an electride, count as an atom's unless the density has a maximum there.", "The values leave out spin–orbit coupling."], "values": {"mean_charges_e": {"La": 1.63, "Rh": -1.02, "Ir": -1.19, "Ga": 0.25}, "charges_of_unlike_sites_e": {"Rh1": -0.74, "Rh2": -1.17}, "mean_basin_volumes_Å3": {"La": 21.0, "Rh": 21.6, "Ir": 22.3, "Ga": 14.8}}, "structure": {"cell": {"a": 4.331, "c": 10.05}, "sites": [["La", "2g", 0, 0.5, 0.2387], ["Rh", "1a", 0, 0, 0], ["Rh", "2g", 0, 0.5, 0.6259], ["Ir", "1b", 0.5, 0.5, 0], ["Ga", "1c", 0.5, 0.5, 0.5], ["Ga", "1d", 0, 0, 0.5], ["Ga", "2g", 0, 0.5, 0.8761]], "relaxed_in": "r²SCAN", "starting_structure": "a calculated one from the Alexandria database"}, "ground_state": {"method": "r²SCAN", "program": "our DFT code", "energy_above_hull_meV_per_atom": 12, "magnetic_order": "none"}, "notes_on_the_results": {"notes": ["The remaining notes are on the crystal's structure and ground state.", "Another structure of this formula, one built by analogy with a form of La₂Rh₃IrGe₄, in space group P-4m2 too but with its atoms arranged differently, lies 12 meV per atom below the crystal."]}, "run_times": {"this_property": ["Our DFT code, r²SCAN single point with Bader charges (10 atoms, 486 k-points): 61 s on 4 vCPUs (AMD EPYC)."]}}